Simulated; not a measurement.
{"formula": "La6Bi2ON", "space_group": "Fm-3m", "property": "Bader charges", "method": {"name": "r²SCAN+rVV10, with Bader's analysis of the density", "program": "our DFT code", "known_error": "In our tests on over 100 crystals, our DFT code's and VASP's mean charges of an element differed by 0.01 e in the median, and by about 0.3 e at most, in perchlorates, where our DFT code's match a calculation with all the electrons."}, "notes": ["A Bader charge is not an oxidation state: in a salt it's usually smaller, and in an alloy it also counts how the atoms share the space.", "Our own script averages the atoms' charges, and gives any maximum of the density on a bond between two like atoms of a non-metal or metalloid to those atoms.", "Electrons between the atoms, as in an electride, count as an atom's unless the density has a maximum there.", "The values leave out spin–orbit coupling."], "structure": {"cell": {"a": 10.138}, "sites": [["La", "24e", 0.2516, 0, 0], ["Bi", "8c", 0.25, 0.25, 0.25], ["O", "4a", 0, 0, 0], ["N", "4b", 0.5, 0.5, 0.5]], "relaxed_in": "r²SCAN+rVV10", "starting_structure": "a calculated one from the Alexandria database"}, "values": {"mean_charges_e": {"La": 1.15, "Bi": -1.78, "O": -1.48, "N": -1.86}, "mean_basin_volumes_Å3": {"La": 24.7, "Bi": 43.0, "O": 12.5, "N": 14.0}}, "ground_state": {"method": "r²SCAN+rVV10", "program": "our DFT code", "energy_above_hull_meV_per_atom": 77, "magnetic_order": "none"}, "run_times": {"this_property": ["Our DFT code, r²SCAN+rVV10 single point with Bader charges (10 atoms, 7×7×7 k-mesh): 24 s on 4 vCPUs (AMD EPYC)."]}}